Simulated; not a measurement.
{"material": "Im-3m Mo(110) on P4/mmm MnPt(110)", "family": "joints between two conductors", "design": {"substrate": "MnPt", "film": "Mo", "fit": 1}, "method": "One abrupt interface between two stoichiometric slabs in vacuum, at 0 K, with the film strained to the substrate. Indices are on the axes of each space group's standard setting. Each crystal was relaxed beforehand in r²SCAN+rVV10 in VASP. The learned potential PET-MAD ranked its faces and endings, and with D3 chose the arrangement, and but for magnetic metals and some other magnets set the film's thinning and inner displacements and each slab's far face, which DFT holds as they are. r²SCAN+rVV10 in our DFT code (PAW, 480 eV, dipole correction) relaxed up to 6 Å on each side of the interface, and the same atoms of each slab alone, for up to three pairs of endings. The values are those of the pair with the highest work of separation less the cost of its two cuts, which is the potential's less what the bare slabs gain in DFT.", "check_against_measurements": {"summary": "The works were compared with published values for 30 pairs. The 6 pairs of solid elements, whose values rest on estimated surface energies, were 0.27 J/m² off (root mean square), but the 24 of a metal on a carbide, nitride or boride, mostly measured as liquid drops and then raised by 28% (the median by which the solid metals' calculated surface energies exceed their liquids' measured surface tensions), were 1.3 J/m² too high on average, and their differences hardly beat predicting none (1.15 against 1.26 J/m²). The work functions of 41 faces, nearly all of elements, were 0.31 eV off, and 0.11 eV too low on average. Works between other compounds, and the distance, are unchecked. About a fifth of the library was added after this comparison: most of its magnets, ordered alloys and semimetals, every crystal of over 24 atoms, and those with Pr, Nd or a noble gas.", "properties": {"work of separation": {"bar": "missed, with an error in a change of 1.18 J/m², against a bar of 0.45 and 1.44 for predicting no change", "least_change_taken_as_resolved": "1.45 J/m²"}, "contact potential": {"bar": "missed, with an error in a change of 0.41 eV, against a bar of 0.30 and 0.82 for predicting no change", "least_change_taken_as_resolved": "0.45 eV"}}}, "warnings": ["r²SCAN often makes a magnetic metal's moments too large, as it may MnPt's.", "Nothing tests how far the two crystals would react in time, or whether this interface could be grown. Other faces, endings or oxygen contents can give very different values."], "substrate": {"formula": "MnPt", "space_group": "P4/mmm", "lattice_lengths_A": [2.826, 2.826, 3.649], "face": "(110)", "cells_in_the_ending": 1, "outer_planes_before_relaxing": "MnPt, MnPt at 2.0 Å", "on_the_relaxed_bare_face": "each element's outermost atom lies at a depth of 0.0 Å for Mn and 0.2 Å for Pt", "bare_work_function_eV": 4.57}, "film": {"formula": "Mo", "space_group": "Im-3m", "lattice_lengths_A": [3.149, 3.149, 3.149], "face": "(110)", "cells_in_the_ending": 1, "outer_planes_before_relaxing": "Mo, Mo at 2.2 Å", "note": "The lattice lengths are the unstrained crystal's, and the bare levels the strained film's.", "bare_work_function_eV": 4.64}, "fit": "8 cells of Mo(110) on 4 of MnPt(110), with [1-1-1] along [1-11], in 58.3 Å² and 96 atoms; the film is strained by +4.8% and −0.8% in the plane and −1.6% along its normal", "values": {"work_of_separation_J_per_m2": 4.75, "shortest_distance_across_A": 2.68, "contact_potential_eV": 0.06}, "standard_errors": {}, "definitions": {"work_of_separation_J_per_m2": "The energy to part the interface into two relaxed slabs, with the film still strained.", "shortest_distance_across_A": "The shortest distance between an atom of the substrate and one of the film.", "contact_potential_eV": "The film's work function less the substrate's, on the bare faces that join."}, "search": ["the learned potential PET-MAD, with D3's dispersion, relaxed 32 placings, and has a work of separation of 5.95 J/m² for this one", "MnPt ends, before relaxing and in one cell of its face, in MnPt, MnPt at 2.0 Å", "MnPt's (110) is (100) on the fcc-like axes that are often used for it", "the potential has no spin, and was given V in place of Mn", "in the search, magnetic MnPt kept its bulk's structure throughout"], "other_endings": [], "bonding": "shortest distance across 2.68 Å (Mo–Pt, the film's atom first); contacts within 1.17 times their covalent radii and 0.7 Å of both atoms' shortest: Mo–Pt 24.0 per nm² at 2.68–3.15 Å, Mo–Mn 24.0 per nm² at 2.70–3.20 Å", "magnetism": ["bulk MnPt is antiferromagnetic, with 4.0 µB on Mn, which came lowest from 6 collinear starts in VASP's r²SCAN before it was relaxed, by 72 meV for each magnetic atom; longer and non-collinear orders weren't tried, and the real crystal's may differ", "in our DFT code's spheres, which differ from VASP's, its magnetic atoms nearest the interface have 3.9 µB on Mn, against 4.2 µB on Mn at the bare face; inside the slab they have 4.0 µB on Mn", "MnPt's cells are counted as magnetic ones, and its slab's moments needn't cancel", "with spins started as in the bulk, the joined cell has −1.8 µB, and its parts −0.1"], "moments_of_the_structures_atoms_bohr_magnetons": [-0.04, -4.23, 4.04, -0.01, -0.0, -4.02, 4.0, 0.0, 0.03, -3.94, 3.88, 0.07, -0.04, -4.23, 4.04, -0.01, -0.0, -4.02, 4.0, 0.0, 0.03, -3.95, 3.88, 0.07, -0.04, -4.23, 4.04, -0.01, -0.0, -4.02, 3.99, -0.01, 0.03, -3.97, 3.89, 0.09, -0.04, -4.23, 4.04, -0.01, 0.0, -4.02, 3.99, -0.01, 0.05, -3.95, 3.89, 0.09, 0.01, -0.01, 0.0, 0.0, -0.04, 0.08, -0.01, 0.0, -0.01, -0.01, 0.03, -0.11, -0.01, 0.0, -0.01, -0.0, 0.03, -0.12, 0.01, -0.0, 0.0, 0.0, -0.04, -0.03, -0.02, 0.0, -0.0, -0.01, 0.04, -0.16, 0.0, -0.0, -0.01, 0.0, 0.01, -0.03, 0.0, 0.0, -0.01, -0.0, 0.01, -0.12, -0.02, 0.0, -0.0, -0.01, 0.04, -0.11], "structure": {"cell_A": [[3.649, 3.996, 0.0], [-7.298, 7.992, 0.0], [0.0, 0.0, 36.0]], "symbols": "Pt Mn Mn Pt Pt Mn Mn Pt Pt Mn Mn Pt Pt Mn Mn Pt Pt Mn Mn Pt Pt Mn Mn Pt Pt Mn Mn Pt Pt Mn Mn Pt Pt Mn Mn Pt Pt Mn Mn Pt Pt Mn Mn Pt Pt Mn Mn Pt Mo Mo Mo Mo Mo Mo Mo Mo Mo Mo Mo Mo Mo Mo Mo Mo Mo Mo Mo Mo Mo Mo Mo Mo Mo Mo Mo Mo Mo Mo Mo Mo Mo Mo Mo Mo Mo Mo Mo Mo Mo Mo Mo Mo Mo Mo Mo Mo", "substrate_atoms": 48, "positions_from_the_learned_potential_A": [[-1.82, 4.0, 6.55], [-3.65, 5.99, 6.55], [-3.65, 4.0, 8.55], [-1.82, 5.99, 8.55], [-1.82, 4.0, 10.54], [-3.65, 5.99, 10.54], [-3.65, 4.0, 12.54], [-1.82, 5.99, 12.54], [-1.82, 4.0, 14.54], [-3.65, 5.99, 14.54], [-3.65, 4.0, 16.54], [-1.82, 5.99, 16.54], [-1.82, 7.99, 6.55], [-3.65, 9.99, 6.55], [-3.65, 7.99, 8.55], [-5.47, 5.99, 8.55], [-1.82, 7.99, 10.54], [-3.65, 9.99, 10.54], [-3.65, 7.99, 12.54], [-5.47, 5.99, 12.54], [-1.82, 7.99, 14.54], [-3.65, 9.99, 14.54], [-3.65, 7.99, 16.54], [-5.47, 5.99, 16.54], [-5.47, 7.99, 6.55], [0.0, 2.0, 6.55], [0.0, 0.0, 8.55], [1.82, 2.0, 8.55], [-5.47, 7.99, 10.54], [0.0, 2.0, 10.54], [0.0, 0.0, 12.54], [1.82, 2.0, 12.54], [-5.47, 7.99, 14.54], [0.0, 2.0, 14.54], [0.0, 0.0, 16.54], [1.82, 2.0, 16.54], [1.82, 4.0, 6.55], [-0.0, 5.99, 6.55], [0.0, 4.0, 8.55], [-1.82, 2.0, 8.55], [1.82, 4.0, 10.54], [-0.0, 5.99, 10.54], [0.0, 4.0, 12.54], [-1.82, 2.0, 12.54], [1.82, 4.0, 14.54], [-0.0, 5.99, 14.54], [0.0, 4.0, 16.54], [-1.82, 2.0, 16.54], [-1.6, 2.25, 29.45], [-0.0, 2.0, 27.39], [-1.6, 2.25, 25.19], [-0.0, 2.0, 23.01], [-1.62, 2.21, 20.82], [-0.0, 2.0, 18.65], [-2.97, 4.74, 29.45], [-1.37, 4.5, 27.39], [-2.97, 4.75, 25.19], [-1.38, 4.48, 23.02], [-2.97, 4.69, 20.84], [-1.46, 4.34, 18.62], [-4.34, 7.24, 29.45], [-2.74, 7.0, 27.39], [-4.34, 7.25, 25.19], [-2.74, 7.0, 23.01], [-4.33, 7.3, 20.84], [-2.75, 6.99, 18.76], [1.59, 1.75, 29.45], [-4.11, 9.49, 27.39], [1.59, 1.75, 25.19], [-4.11, 9.52, 23.02], [1.61, 1.8, 20.82], [-3.94, 9.58, 18.66], [0.23, 4.25, 29.45], [1.82, 4.0, 27.39], [0.22, 4.25, 25.19], [1.82, 4.0, 23.02], [0.22, 4.21, 20.8], [1.83, 4.0, 18.56], [-1.14, 6.74, 29.45], [0.45, 6.5, 27.39], [-1.15, 6.75, 25.19], [0.46, 6.47, 23.02], [-1.17, 6.7, 20.84], [0.29, 6.41, 18.65], [-2.51, 9.24, 29.45], [-4.56, 5.0, 27.39], [-2.51, 9.24, 25.19], [-0.92, 8.99, 23.01], [-2.49, 9.29, 20.84], [-4.55, 5.0, 18.77], [3.42, 3.75, 29.45], [-5.93, 7.5, 27.39], [3.41, 3.75, 25.19], [-5.93, 7.52, 23.02], [3.43, 3.79, 20.8], [-5.84, 7.66, 18.63]], "relaxed_positions_A": [[-1.82, 4.0, 6.55], [-3.65, 5.99, 6.55], [-3.65, 4.0, 8.55], [-1.82, 5.99, 8.55], [-1.82, 4.0, 10.54], [-3.65, 5.99, 10.54], [-3.64, 4.0, 12.54], [-1.82, 6.0, 12.54], [-1.78, 4.01, 14.52], [-3.65, 5.99, 14.56], [-3.58, 4.07, 16.51], [-1.76, 6.04, 16.5], [-1.82, 7.99, 6.55], [-3.65, 9.99, 6.55], [-3.65, 7.99, 8.55], [-5.47, 5.99, 8.55], [-1.82, 7.99, 10.54], [-3.65, 9.99, 10.54], [-3.66, 7.98, 12.55], [-5.48, 5.99, 12.54], [-1.82, 7.99, 14.52], [-3.69, 9.95, 14.56], [-3.72, 7.92, 16.51], [-5.54, 5.95, 16.5], [-5.47, 7.99, 6.55], [0.0, 2.0, 6.55], [0.0, 0.0, 8.55], [1.82, 2.0, 8.55], [-5.47, 7.99, 10.54], [0.0, 2.0, 10.54], [-0.01, -0.0, 12.53], [1.82, 2.0, 12.54], [-5.52, 7.97, 14.52], [-0.0, 2.0, 14.53], [-0.08, -0.09, 16.53], [1.73, 1.93, 16.57], [1.82, 4.0, 6.55], [0.0, 5.99, 6.55], [0.0, 4.0, 8.55], [-1.82, 2.0, 8.55], [1.82, 4.0, 10.54], [0.0, 5.99, 10.54], [0.01, 4.0, 12.53], [-1.82, 2.0, 12.54], [1.82, 4.0, 14.53], [0.04, 6.03, 14.56], [0.08, 4.09, 16.53], [-1.73, 2.07, 16.57], [-1.59, 2.25, 29.52], [0.0, 2.0, 27.46], [-1.6, 2.25, 25.26], [-0.0, 2.0, 23.07], [-1.61, 2.22, 20.89], [-0.0, 2.0, 18.72], [-2.96, 4.74, 29.52], [-1.37, 4.5, 27.46], [-2.97, 4.75, 25.26], [-1.37, 4.48, 23.08], [-2.97, 4.7, 20.91], [-1.49, 4.37, 18.72], [-4.33, 7.24, 29.52], [-2.73, 6.99, 27.46], [-4.33, 7.24, 25.26], [-2.73, 6.99, 23.08], [-4.32, 7.29, 20.91], [-2.7, 7.0, 18.83], [1.6, 1.75, 29.52], [-4.1, 9.49, 27.46], [1.6, 1.75, 25.26], [-4.11, 9.51, 23.08], [1.61, 1.78, 20.89], [-3.98, 9.59, 18.74], [0.23, 4.24, 29.52], [1.83, 4.0, 27.46], [0.23, 4.25, 25.26], [1.82, 4.0, 23.07], [0.22, 4.22, 20.88], [1.82, 4.0, 18.71], [-1.14, 6.74, 29.52], [0.46, 6.49, 27.46], [-1.14, 6.74, 25.26], [0.46, 6.48, 23.08], [-1.16, 6.7, 20.91], [0.34, 6.4, 18.74], [-2.51, 9.24, 29.52], [-4.56, 5.0, 27.46], [-2.51, 9.24, 25.26], [-0.92, 8.99, 23.08], [-2.49, 9.28, 20.91], [-4.6, 4.99, 18.83], [3.42, 3.74, 29.52], [-5.93, 7.49, 27.46], [3.42, 3.75, 25.26], [-5.93, 7.51, 23.08], [3.43, 3.78, 20.88], [-5.81, 7.62, 18.72]], "largest_force_eV_per_A": 0.057}, "run_times": ["structure search with the learned potential PET-MAD and D3 (96 atoms): 83 s on 16 vCPUs (Intel Xeon).", "r²SCAN+rVV10 relaxation of a slab in our DFT code, 3 runs (48 to 96 atoms): 55 to 2,989 s each on 16 vCPUs (AMD EPYC, Intel Xeon).", "r²SCAN+rVV10 single point of a slab in our DFT code (96 atoms): 268 s on 60 vCPUs (AMD EPYC).", "r²SCAN+rVV10 single point of a slab in our DFT code, 2 runs (48 atoms): 80 to 96 s each on 16 vCPUs (AMD EPYC, Intel Xeon)."]}